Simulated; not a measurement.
{"formula": "CsHIF7", "space_group": "P-1", "property": "band gap", "method": {"name": "HSE06, without phonons or spin–orbit coupling, but for the values that name the coupling", "program": "dft"}, "notes": ["The change that spin–orbit coupling makes to the gap is from HSE06 made self-consistent with it.", "Coordinates of k are in the reciprocal axes of the conventional cell."], "structure": {"cell": {"a": 5.324, "b": 8.197, "c": 8.442, "alpha": 108.7, "beta": 106.31, "gamma": 92.14}, "sites": [["Cs", "2i", 0.1556, 0.3307, 0.2264], ["H", "2i", 0.1883, 0.7147, 0.5559], ["I", "2i", 0.3041, 0.1471, 0.7315], ["F", "2i", 0.0583, 0.8469, 0.5317], ["F", "2i", 0.115, 0.3307, 0.8327], ["F", "2i", 0.2264, 0.0367, 0.8886], ["F", "2i", 0.2716, 0.6165, 0.5852], ["F", "2i", 0.41, 0.9895, 0.2913], ["F", "2i", 0.4346, 0.7263, 0.0569], ["F", "2i", 0.4722, 0.3068, 0.6554]], "relaxed_in": "r²SCAN", "starting_structure": "a measured one from the Crystallography Open Database"}, "values": {"band_gap_eV": 6.44, "gap_type": "direct", "valence_top_at": "zone-boundary point k = (0.5, 0, −0.5)", "conduction_bottom_at": "zone-boundary point k = (0.5, 0, −0.5)", "least_direct_gap_eV": 6.44, "band_gap_with_spin_orbit_eV": 6.07, "least_direct_gap_with_spin_orbit_eV": 6.07}, "ground_state": {"method": "r²SCAN", "program": "dft", "energy_above_hull_meV_per_atom": 0, "band_gap_eV": 5.39, "band_gap_with_spin_orbit_eV": 5.03, "magnetic_order": "none"}, "notes_on_the_results": {"notes": ["The valence bands are as high at Γ, to within 0.01 eV."], "on_the_method": {"known_error": "In our tests on 19 halides to which it gave over 6 eV, HSE06 was 2 eV narrower than the measured gap on average."}}, "run_times": {"this_property": ["HSE06 single point with band energies, 2 runs (20 atoms): 22 s (16 k-points, bands at 4 k-points) and 26 s (12 k-points, bands at 2 k-points) on 16 vCPUs (AMD EPYC).", "HSE06+SOC single point with band energies (20 atoms, 12 k-points, bands at 2 k-points): 2.9 min on 16 vCPUs (AMD EPYC).", "Together these used 59 vCPU-minutes."]}}